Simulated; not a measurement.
{"property": "XPS core-level shifts at a defect", "host": "β-Ga₂O₃", "formula": "Ga2O3", "space_group": "C2/m", "defect": "Mg on a site of Ga", "symbol": "Mg_Ga(-1)", "charge": -1, "series": ["Core-level shifts of the host's atoms around a guest on a site of Ga in β-Ga₂O₃"], "method": "Every value is calculated by DFT, and not measured, in the plane-wave PAW program VASP 6.6.1. The cell has 170 sites, on a lattice from r²SCAN in our DFT code, with one mean-value k-point, a cutoff of 410 eV, a finer grid for the density than usual and the PAW files Ga_d_GW, Mg_GW and O. The start is the lowest state of this charge in an earlier search of many sites, shapes and spins, in r²SCAN and HSE06. Its relaxation is in the meta-GGA r²SCAN, as a closed shell. That state's bonds, charges and core levels are used to choose at most three atoms, within 5.5 Å of the defect. On that structure, r²SCAN, the screened hybrid HSE06 and the GGA PBEsol give each one's binding energy as the difference of two total energies (ΔSCF), without and with a whole core hole. Its electron leaves the cell, the valence electrons relax, and the atoms and the other core electrons are held. The hole has no spin, and there is no spin–orbit coupling. Such an energy holds a constant of the PAW file, so only its shift is given, from a reference in the same supercell. Our own code aligns each cell with the perfect one by its far atoms' core levels, and takes out the potential of a charged defect's images, as Kumagai and Oba's point charges (Phys. Rev. B 89, 195205) in the crystal's calculated static permittivity. Bader charges are from critic2, with the smooth valence density summed in the whole density's basins, so they can differ from all-electron ones. The warm-ups start from neutral atoms' density, which in a charged cell draws a harmless warning from VASP's mixer (BRMIX).", "definitions": "A positive shift is to a higher binding energy. It's that between two peaks of one sample, with one Fermi level, in the limit of few defects. A defect that moves the Fermi level also moves all the peaks together, which isn't counted. A charged defect's own potential is counted, with no screening by free carriers or by a nearby defect of the other sign. The initial-state part is from the Kohn–Sham core level in the ground state, and the screening part is the rest, which is negative where the electrons screen the hole better than at the reference. The final state is the one that an SCF with a closed shell reached, and there are no satellites, widths or intensities. Few atoms lie beside a dilute defect, so a shift doesn't show that its peak could be seen. A small v is a vacancy.", "lab_check": "This method missed its lab check, whose mark was a mean miss of 25%. On 36 shifts of a host's atom with one or two known bonds changed, r²SCAN's mean miss was 0.63 eV, or 56% of the measured shifts' mean size (59% in HSE06 and 52% in PBEsol). Of the 34 that were measured at 0.3 eV or more, it gave 33 the right sign and 1 almost no shift, but it gave the smaller shift of Si–H in silicon the wrong sign. All are lines of O, C, Si, Ge or As, so no metal's line was checked, and none was measured at a lone defect in a bulk crystal. They are of the same bond at a surface, at an interface or in a film, where its strain, screening and charge differ. Our shift was too large in 13 of the 14 where our defect was charged (mostly O–H), and too small in 15 of the 22 where it was neutral. On 6 shifts between two forms of a guest, mostly in heavily doped or implanted samples, r²SCAN's mean miss was 2.55 eV (89%), with every sign right. Most of that miss is from two shifts in SiO₂ between forms of opposite charge, which it made about 2.5 times too large.", "known_error": "In our tests in r²SCAN, a cell about twice as large moved 35 shifts at 16 charged defects by a mean 0.02 eV (1.5% of their mean size) and at most 0.08, and 12 shifts at 6 neutral ones by a mean 0.04 eV (6%) and at most 0.15, at a deep defect in silicon. A cutoff of 600 eV with harder PAW files for the light elements moved 20 shifts by a mean 0.01 eV (0.7%). Like atoms' core levels in the perfect cells differ by up to 0.04 eV, and mostly by under 0.01, so a shift of under 0.1 eV means little. Searching 61 defects again, with three times the random moves, found a lower state at 7 of their 183 stable charges (4%).", "notes": ["Mg's own line isn't given, as this defect is the reference for Mg's other forms in this crystal."], "lines": [{"line": "O 1s", "atom": "O3", "which": "the O whose bonds the defect changes most, or one of several such, which is on or near a site of its own, 2.0 Å from the nearest part of the defect", "neighbours_in_r²SCAN": "2 Ga at 1.81 to 1.90 Å and 1 Mg at 2.02 Å", "Bader_charge_in_r²SCAN_e": -1.35, "against": "the line of O on the same kind of site in the perfect crystal", "shift_eV": {"r²SCAN": -0.9, "HSE06": -0.93, "PBEsol": -0.87}, "shift_from_the_mean_line_of_all_its_sites_eV": {"r²SCAN": -1.12, "HSE06": -1.16, "PBEsol": -1.09}, "agreement_between_methods": "The three methods agree on the sign. They span 0.06 eV, or 7% of their mean size.", "parts_in_r²SCAN_eV": {"initial_state": -1.03, "screening": 0.13}, "alignment_and_images_included_in_r²SCAN_eV": -0.32, "reference_sites_in_r²SCAN": [{"share": 0.33, "neighbours": "4 Ga at 1.87 to 2.08 Å", "Bader_charge_e": -1.31, "shift_from_the_mean_eV": 0.1}, {"share": 0.33, "neighbours": "3 Ga at 1.84 to 1.94 Å", "Bader_charge_e": -1.3, "shift_from_the_mean_eV": 0.12}, {"is_this_atom's": true, "share": 0.33, "neighbours": "3 Ga at 1.84 to 1.94 Å", "Bader_charge_e": -1.3, "shift_from_the_mean_eV": -0.22}]}, {"line": "Ga 2p", "atom": "Ga8", "which": "of the Ga at and around the defect, the one with the largest initial-state shift, which is on or near a site of its own, 3.0 Å from the nearest part of the defect", "neighbours_in_r²SCAN": "6 O at 1.90 to 2.11 Å", "Bader_charge_in_r²SCAN_e": 1.99, "against": "the line of Ga on the same kind of site in the perfect crystal", "shift_eV": {"r²SCAN": -0.49, "HSE06": -0.5, "PBEsol": -0.47}, "shift_from_the_mean_line_of_all_its_sites_eV": {"r²SCAN": -0.54, "HSE06": -0.55, "PBEsol": -0.54}, "agreement_between_methods": "The three methods agree on the sign. They span 0.03 eV, or 6% of their mean size.", "parts_in_r²SCAN_eV": {"initial_state": -0.5, "screening": 0.01}, "alignment_and_images_included_in_r²SCAN_eV": -0.31, "reference_sites_in_r²SCAN": [{"share": 0.5, "neighbours": "4 O at 1.84 to 1.87 Å", "Bader_charge_e": 1.91, "shift_from_the_mean_eV": 0.04}, {"is_this_atom's": true, "share": 0.5, "neighbours": "6 O at 1.94 to 2.08 Å", "Bader_charge_e": 2.0, "shift_from_the_mean_eV": -0.04}]}], "structure_in_r²SCAN": {"shape": "One Mg lies on a 6-fold site of Ga, with 6 O at 1.99 to 2.14 Å. The site of Ga that holds Mg is of kind 2 of 2, which has 6 O at 1.94 to 2.07 Å in the perfect crystal.", "largest_force_eV_per_Å": 0.02, "triplet_above_the_closed_shell_at_this_structure_and_k_point_eV": 3.58, "nearest_and_most_shifted_atoms": {"columns": "atom, x, y and z (Å from the defect's middle), Bader charge (e), and initial-state shift (eV; Ga 2p and O 1s) from its own site in the perfect crystal, or for one of the defect's own atoms from its reference", "rows": ["Mg1 0.000 0.000 0.000 +1.69 –", "O2 -1.955 -0.002 -0.355 -1.34 -0.99", "O3 0.406 -1.582 -1.190 -1.35 -1.03", "O4 0.406 1.582 -1.193 -1.35 -1.03", "O5 1.932 0.000 0.742 -1.35 -0.83", "O6 -0.160 1.583 1.419 -1.34 -0.77", "O7 -0.163 -1.584 1.422 -1.34 -0.78", "Ga8 -0.001 3.015 -0.015 +1.99 -0.50", "Ga9 -0.006 -3.015 -0.012 +1.99 -0.50", "Ga10 1.702 -1.507 2.076 +2.00 -0.44", "Ga11 1.703 1.510 2.074 +2.00 -0.44", "Ga12 3.194 0.001 -0.601 +1.91 -0.38", "Ga13 -0.117 -1.525 -2.917 +1.90 -0.46", "Ga14 -0.118 1.529 -2.919 +1.90 -0.46", "Ga15 -2.915 1.508 -0.631 +1.90 -0.45", "Ga16 -2.916 -1.511 -0.631 +1.90 -0.46"]}, "primitive_cell_Å": ["0.0000 3.0398 0.0000", "-1.3888 0.0000 5.6410", "6.1283 -1.5199 0.0022"], "supercell_matrix": [[-2, -2, -1], [-4, 1, 0], [1, -1, -2]], "nearest_image_Å": 12.6}, "run_times": ["r²SCAN relaxation in VASP, with core levels and a triplet's single point (170 atoms): 1,881 s on 16 vCPUs (Intel Xeon).", "r²SCAN relaxation of the perfect cell in VASP, with core levels (170 atoms): 1,010 s on 16 vCPUs (AMD EPYC).", "r²SCAN single point in VASP, and its Bader charges in critic2, 2 runs (170 atoms): 614 to 828 s each on 16 vCPUs (AMD EPYC).", "r²SCAN single points without a core hole and with each, in VASP, from a semilocal warm-up, 3 runs (170 atoms): 923 to 2,180 s each on 16 vCPUs (AMD EPYC, Intel Xeon).", "HSE06 single point without a core hole, in VASP, from a semilocal warm-up, 2 runs (170 atoms): 2,408 to 3,511 s each on 16 vCPUs (AMD EPYC).", "HSE06 single point with a core hole, in VASP, from a semilocal warm-up, 7 runs (170 atoms): 2,048 to 3,033 s each on 16 vCPUs (AMD EPYC, Intel Xeon).", "PBEsol single points without a core hole and with each, in VASP, from a semilocal warm-up, 3 runs (170 atoms): 577 to 742 s each on 16 vCPUs (AMD EPYC).", "PBEsol single point without a core hole, in VASP, from a semilocal warm-up (170 atoms): 371 s on 16 vCPUs (AMD EPYC)."]}